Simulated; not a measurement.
{"formula": "Ag3Zn5", "space_group": "Cmmm", "property": "surface energy and work function", "of": {"face": "(1 1 0)", "terminations": ["Ag, with Zn at 0.16 Å beneath it as cut", "AgZn, with Ag at 1.22 Å beneath it as cut"]}, "method": {"name": "r²SCAN on a slab", "program": "dft", "known_error": "In our r²SCAN tests, work functions were 0.2 eV too low on average and up to 0.7 (37 faces of 16 crystals), and five elements' mean surface energies within 21% of measurement; compounds' are untested."}, "notes": ["The surface stress is rough: in our test on one face of a metal, it went from 0.8 to 1.9 N/m with the mesh and the thickness.", "The slab's two sides differ, so its energy and stress are their means, and any pair of numbers is in the order of the terminations.", "The slab is bare and stoichiometric. A learned potential (PET-OMat) chose its cut and starting positions, from which r²SCAN relaxed it, with its middle held. A reconstruction may have been missed, and no other thickness was tried."], "caution": "Some of these results are doubtful; see the notes after them.", "values": {"mean_surface_energy_J_per_m2": 0.92, "work_function_eV": [4.29, 4.32], "mean_tensile_surface_stress_averaged_over_directions_N_per_m": 0.4, "outer_atoms_move_out_from_slab_middle_A": [{"Ag": -0.26}, {"Ag": -0.24, "Zn": -0.33}]}, "structure": {"cell": {"a": 6.235, "b": 8.833, "c": 4.404}, "sites": [["Ag", "2a", 0, 0, 0], ["Ag", "4j", 0, 0.2391, 0.5], ["Zn", "2b", 0.5, 0, 0], ["Zn", "4e", 0.25, 0.25, 0], ["Zn", "4h", 0.2697, 0, 0.5]], "relaxed_in": "r²SCAN", "starting_structure": "a calculated one from the Alexandria database", "slab": {"atoms": 24, "thickness_A": 15.3, "surface_cell": {"a": 4.4, "b": 5.41, "gamma": 90.0}}}, "ground_state": {"method": "r²SCAN", "program": "dft", "energy_above_hull_meV_per_atom": 32, "magnetic_order": "none"}, "notes_on_the_results": {"notes": ["The cut breaks 33.6 Ag–Zn (2.70 to 3.12 Å), 16.8 Zn–Zn (2.70 to 3.12 Å) and 12.6 Ag–Ag (3.05 to 3.12 Å) bonds per nm², for the two new faces together.", "Another cut of this face gives 0.97 J/m².", "Another cut of this face, which the learned potential puts about as low or lower, wasn't calculated to the end or failed a check."]}, "run_times": {"this_property": ["The learned potential PET-OMat, first guess at the structure, which DFT may not use (8 atoms): 7 s on 4 vCPUs (AMD EPYC).", "The learned potential PET-OMat, screening and relaxations of candidate slabs, 3 runs (at most 112 atoms): from 41 s (1 face) to 6.0 min (12 faces) on 16 vCPUs, summing to 7.7 min.", "r²SCAN relaxation in a fixed cell, 5 runs (cell with vacuum): from 19 s (24 atoms, 54 k-points, 5 steps) to 3.5 min (48 atoms, 35 k-points, 7 steps) on 16 vCPUs, summing to 7.6 min.", "r²SCAN single point, 9 runs: from 17 s (8 atoms, 1,755 k-points) to 2.4 min (48 atoms, 70 k-points, cell with vacuum) on 16 vCPUs (Intel Xeon), summing to 8.1 min.", "Together these used 6.2 vCPU-hours.", "These runs were for 5 cuts of its faces together."]}}